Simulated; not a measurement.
{"what": "The passage of one Hf atom through monolayer 1T-HfSe₂ with two Se vacancies, one in each face and as close as they can be.", "series": ["Metals through monolayer 1T-HfSe₂ with two Se vacancies, one in each face and as close as they can be (the metal changes)", "Hf through openings in monolayer 1T-HfSe₂ (the opening changes)", "Hf through sheets with two chalcogen vacancies, one in each face and as close as they can be (the sheet changes)"], "method": "Plane-wave PAW DFT in our DFT code, with a smooth cutoff about 450 eV, Gaussian smearing of 0.01 eV, a dipole correction and a search for lower electronic states at each minimum and top. Structures, and every value that names no other method, are from r²SCAN+rVV10 on Γ alone, at its own lattice constant. The values of HSE06+rVV10, rev-vdW-DF2, RPBE are single points at those structures, and not their own minima or saddles. HSE06's rVV10 has our DFT code's own fitted damping. RPBE has no dispersion. Each value under energies includes the change that r²SCAN+rVV10 gave on a Γ-centred 3×3 k-mesh. The periodic cell is neutral, with one guest, and the sheet free-standing, with no substrate, metal film or field. Energies are static, with no zero-point or thermal terms, and with collinear spin and no spin–orbit coupling.", "search": "The learned potential PET-MAD-S 1.6 proposed the structures: it dropped the atom on up to ten spots of each face (or of one, where they're alike) and put it at 16 random places in the sheet, all within 3.5 Å of the defect's middle, and relaxed 9 ways through, of which 2 had their minima relaxed in DFT. The minima and tops given here were then relaxed in r²SCAN+rVV10, with every atom free and the cell fixed, the tops by a climbing elastic band. The atom was also dropped into the widest channel in r²SCAN+rVV10 itself. The path is the lowest over all those hops, which may be joined through copies by symmetry. Hops that looked far lower than the highest weren't climbed. No path was tried on which the atom stays behind in place of one of the sheet's, so a lower route may exist. The landings and the path were chosen on the coarser k-mesh. In choosing the deepest minimum, one more within 0.15 eV of the lowest was also compared on the finer one.", "lab_check": "The barriers are unchecked, as we found no measured one for a metal's passage through a known opening. Against related measurements, mostly on supported sheets or bulk crystals, r²SCAN+rVV10 missed two of our marks. Taking a top under the free atom's energy plus 0.3 eV as passable, it gave 4 of 5 reported outcomes (3 of them inferred with DFT's help), but not the only one that was blocked, Au at bilayer silica. For K on graphene it gave a binding 46% (0.46 eV) stronger, and a height just over 7% lower, than those on graphite, against marks of 25% and 7%. It met our marks on 6 bond lengths in graphene's holes (1.2% off on average; 4 are EXAFS fits of N-doped carbon powders) and on adatoms' sites and magnetism (5 of 6 right, but not Co's site).", "known_errors": "The search can miss a lower path or minimum. A second one, with other random starts and twice the effort, moved 5 of 58 random cases' barriers by over 0.1 eV: one down by 0.4 eV (53%), and four up by 8 to 14%. Another learned potential led DFT to a barrier over 0.1 eV lower in 2 of 27 (by 4 to 5%), and to such a deeper minimum in 1 of 28 (by 7% of its binding). Cells about twice as large moved 10 barriers by 0.05 eV on average (1.5% of their mean, but 45% of the smallest), and their binding energies by up to 7%, though the cases that depend most on the k-mesh weren't among them. In 4 cases VASP, on the same structures, differed by up to 0.02 eV in the barrier (at most 8%) and up to 0.13 eV in the binding energy (29% of that one).", "definitions": "A minimum counts if the guest has pulled none of the sheet's atoms from its place and lies within 4.3 Å of the defect's axis, or else only where no other was found. A landing is the lowest such one that an atom dropped from that side relaxed into, which can lie within the sheet, or at which the proposed paths stopped at over 2.1 Å from the middle on that side, if the way from there has the same top. A barrier is the path's top over that landing, so it leaves out the energy to get away again afterwards. The binding energy is the free atom's and the empty sheet's, less that of the deepest minimum that counts, which needn't lie on the path. A height is over the sheet's middle plane, as that lies about the atom. The solid metal is hcp Hf.", "empty_sheet": {"cell": "Hf16Se30", "unstrained_lattice_constant_A": 3.755, "faces_are_alike": true, "widest_straight_channel_radius_to_the_nuclei_A": 2.28, "cell_moment_muB": {"r²SCAN+rVV10": 2.0, "HSE06+rVV10": 2.0, "rev-vdW-DF2": 2.0, "RPBE": 2.0}, "about_the_moments": "On the finer k-mesh r²SCAN+rVV10 gives the cell 1.78 μB, so these moments, and the splitting of any levels, come partly from the coarser one.", "highest_filled_and_lowest_empty_level_from_the_upper_vacuum_eV": {"r²SCAN+rVV10": [-4.89, -4.8], "HSE06+rVV10": [-4.94, -4.68]}, "about": "This is the lowest form that was found from starts near the plain cut. One whose atoms have hopped to other sites could be lower.", "largest_move_as_the_opening_relaxed_A": 0.4}, "free_atom_moment_muB": {"r²SCAN+rVV10": 2.0, "HSE06+rVV10": 2.0, "rev-vdW-DF2": 2.0, "RPBE": 2.0}, "energies": {"barrier_from_above_eV": {"r²SCAN+rVV10": 1.18, "HSE06+rVV10": 1.25, "rev-vdW-DF2": 1.16, "RPBE": 1.33}, "binding_energy_eV": {"r²SCAN+rVV10": 5.21, "HSE06+rVV10": 5.28, "rev-vdW-DF2": 5.05, "RPBE": 4.43}, "top_over_the_free_atom_eV": {"r²SCAN+rVV10": -4.04, "HSE06+rVV10": -4.03, "rev-vdW-DF2": -3.9, "RPBE": -3.1}, "deepest_minimum_over_the_solid_metal_eV": {"r²SCAN+rVV10": 1.47}, "top_over_the_solid_metal_eV": {"r²SCAN+rVV10": 2.65}, "deepest_minimum_over_an_adatom_on_the_perfect_sheet_eV": {"r²SCAN+rVV10": -0.71, "HSE06+rVV10": -0.79, "rev-vdW-DF2": -0.37, "RPBE": -0.44}, "top_over_an_adatom_on_the_perfect_sheet_eV": {"r²SCAN+rVV10": 0.47, "HSE06+rVV10": 0.46, "rev-vdW-DF2": 0.78, "RPBE": 0.9}}, "agreement": {"barrier_from_above": "The 4 functionals span 0.17 eV (14% of r²SCAN+rVV10's value), and agree on the sign.", "binding_energy": "The 4 functionals span 0.85 eV (16% of r²SCAN+rVV10's value), and agree on the sign.", "top_over_the_free_atom": "The 4 functionals span 0.94 eV (23% of r²SCAN+rVV10's value), and agree on the sign."}, "rates": {"about": "log₁₀ of the passages a second of an atom at the upper landing, by Arrhenius's law with an assumed, and not calculated, attempt frequency of 10¹³ per second. It leaves out getting away on the far side, and the atom's leaving by easier ways.", "at_100_C": {"r²SCAN+rVV10": -2.9, "HSE06+rVV10": -3.9, "rev-vdW-DF2": -2.7, "RPBE": -5.0, "spread_in_decades": 2.3}, "at_400_C": {"r²SCAN+rVV10": 4.2, "HSE06+rVV10": 3.6, "rev-vdW-DF2": 4.3, "RPBE": 3.0, "spread_in_decades": 1.3}}, "landing_from_above": {"height_A": 1.94, "nearest_neighbours_A": {"Se": [2.57, 2.57], "Hf": [2.91, 2.91, 3.38]}, "guest_hirshfeld_moment_muB": 0.17, "guest_bader_charge_e": 0.56, "largest_move_of_a_sheet_atom_A": 0.29, "cell_moment_muB": {"r²SCAN+rVV10": 2.0, "HSE06+rVV10": 2.0, "rev-vdW-DF2": 2.0, "RPBE": 2.0}, "about_the_moments": "On the finer k-mesh r²SCAN+rVV10 gives the cell 0.22 μB, so these moments, and the splitting of any levels, come partly from the coarser one.", "highest_filled_and_lowest_empty_level_from_the_upper_vacuum_eV": {"r²SCAN+rVV10": [-4.63, -4.48], "HSE06+rVV10": [-4.68, -4.36]}}, "top_of_the_path": {"height_A": -0.94, "nearest_neighbours_A": {"Se": [2.77, 2.86, 2.91], "Hf": [2.81, 2.91, 3.33]}, "guest_hirshfeld_moment_muB": 1.3, "guest_bader_charge_e": 0.73, "largest_move_of_a_sheet_atom_A": 0.68, "cell_moment_muB": {"r²SCAN+rVV10": 2.0, "HSE06+rVV10": 2.0, "rev-vdW-DF2": 2.0, "RPBE": 2.0}, "about_the_moments": "On the finer k-mesh r²SCAN+rVV10 gives the cell 2.22 μB, so these moments, and the splitting of any levels, come partly from the coarser one.", "highest_filled_and_lowest_empty_level_from_the_upper_vacuum_eV": {"r²SCAN+rVV10": [-4.96, -4.81], "HSE06+rVV10": [-5.01, -4.71]}, "energy_of_bending_the_sheet_alone_eV": 1.09}, "path": {"about": "From above to below, in r²SCAN+rVV10, without the finer mesh. Energies count from the landing from above, and the images' include the smearing's entropy.", "steps": [{"minimum_eV": 0.0, "height_A": 1.94, "nearest_neighbours_A": {"Se": [2.57, 2.57], "Hf": [2.91, 2.91, 3.38]}}, {"hop": "climbed", "top_eV": 1.1, "images_height_A": [1.94, 2.01, 1.29, 0.78, -0.12], "images_eV": [0.0, 0.46, 0.52, 1.11, 0.85], "images_cell_moment_muB": [2.0, 0.0, 0.0, 2.0, 2.0]}, {"minimum_eV": 0.85, "height_A": -0.12, "nearest_neighbours_A": {"Hf": [2.84, 2.84, 3.27], "Se": [2.85, 2.85, 2.87, 2.89]}}, {"hop": "climbed", "top_eV": 1.12, "images_height_A": [-0.12, -0.65, -0.94, -1.47, -1.85], "images_eV": [0.85, 1.1, 1.12, 0.83, 0.01], "images_cell_moment_muB": [2.0, 2.0, 2.0, 2.0, 2.0]}, {"minimum_eV": 0.0, "height_A": -1.94, "nearest_neighbours_A": {"Se": [2.57, 2.57], "Hf": [2.91, 2.91, 3.38]}}], "crosses_this_far_from_the_axis_A": 0.3, "higher_paths_tops_eV": [1.63]}, "structures": {"about": "Cartesian positions in Å, from r²SCAN+rVV10, of the guest and of 24 of the sheet's atoms about its way.", "cell": [[15.019, 0.0, 0.0], [-7.51, 13.007, 0.0], [0.0, 0.0, 17.0]], "empty": ["Hf -1.10 1.91 0.00", "Hf -2.87 4.96 0.00", "Se -0.92 3.84 1.60", "Se -2.86 2.72 -1.60", "Hf 1.10 -1.91 0.00", "Se 2.86 -2.72 1.60", "Se 0.92 -3.84 -1.60", "Hf 3.10 1.79 -0.24", "Se 4.64 0.57 1.47", "Se 2.68 -0.51 -1.49", "Hf 0.95 4.90 -0.06", "Se 2.81 3.73 1.47", "Se 0.90 2.58 -1.49", "Hf 4.72 -1.63 -0.06", "Se 4.85 2.80 -1.69", "Se -4.85 -2.80 1.69", "Hf -4.72 1.63 0.06", "Se -2.68 0.51 1.49", "Se -4.64 -0.57 -1.47", "Se -4.67 3.80 1.60", "Hf -0.95 -4.90 0.06", "Hf -3.10 -1.79 0.24", "Se -0.90 -2.58 1.49", "Se -2.81 -3.73 -1.48"], "landing_from_above": ["Hf -0.37 -0.22 1.91", "Hf -0.98 1.72 -0.18", "Hf -2.86 4.88 -0.01", "Se -0.88 3.69 1.50", "Se -2.91 2.71 -1.61", "Hf 1.00 -1.71 -0.18", "Se 2.75 -2.61 1.50", "Se 0.89 -3.88 -1.61", "Hf 2.93 1.69 -0.16", "Se 4.59 0.53 1.51", "Se 2.79 -0.52 -1.64", "Hf 0.94 4.90 -0.07", "Se 2.76 3.71 1.51", "Se 0.94 2.67 -1.64", "Hf 4.71 -1.63 -0.07", "Se 4.75 2.74 -1.57", "Se -4.73 -2.73 1.70", "Hf -4.69 1.63 0.04", "Se -2.78 0.63 1.65", "Se -4.60 -0.57 -1.47", "Se -4.67 3.81 1.60", "Hf -0.94 -4.87 0.04", "Hf -2.92 -1.69 0.24", "Se -0.85 -2.73 1.65", "Se -2.79 -3.70 -1.47"], "top_of_the_path": ["Hf -0.31 0.14 -0.90", "Hf -1.33 2.54 0.12", "Hf -2.85 5.10 0.01", "Se -0.88 4.29 1.87", "Se -2.96 2.92 -1.80", "Hf 0.95 -2.18 0.32", "Se 2.96 -2.80 1.76", "Se 0.91 -3.93 -1.48", "Hf 2.98 1.81 -0.15", "Se 4.61 0.59 1.50", "Se 2.35 -0.53 -1.25", "Hf 0.96 5.02 0.11", "Se 2.80 3.74 1.58", "Se 0.80 2.72 -1.40", "Hf 4.68 -1.67 0.07", "Se 4.73 2.72 -1.66", "Se -4.72 -2.72 1.47", "Hf -4.69 1.62 -0.25", "Se -2.41 0.47 1.10", "Se -4.56 -0.63 -1.68", "Se -4.58 3.65 1.49", "Hf -0.95 -5.08 0.09", "Hf -2.82 -1.88 -0.05", "Se -1.08 -2.90 1.70", "Se -2.71 -3.92 -1.62"]}, "run_times": ["relaxation with r²SCAN+rVV10 in our DFT code (3 atoms): 8 s on 8 vCPUs (AMD EPYC).", "starting structures, relaxed by the learned potential PET-MAD-S 1.6 (46 atoms): 51 s on 4 vCPUs (AMD EPYC).", "r²SCAN+rVV10 relaxations in our DFT code, with searches for lower electronic states, 26 runs (46 to 47 atoms): 120 to 2,149 s each on 16 vCPUs (AMD EPYC, AMD EPYC 9755, Intel Xeon).", "a search for resting places and paths, by the learned potential PET-MAD-S 1.6 (47 atoms): 300 s on 8 vCPUs (Intel Xeon).", "r²SCAN+rVV10 climbing elastic band in our DFT code, with a search for lower electronic states at its top, 3 runs (47 atoms): 1,705 to 9,418 s each on 16 vCPUs (AMD EPYC, Intel Xeon).", "single points in our DFT code, with searches for lower electronic states, by r²SCAN+rVV10, rev-vdW-DF2, RPBE, 5 runs (1 to 47 atoms): 75 to 2,986 s each on 16 vCPUs (AMD EPYC, AMD EPYC 9755).", "HSE06+rVV10 single point in our DFT code, started from r²SCAN+rVV10's, with searches for lower electronic states, 2 runs (47 atoms): 65 to 69 s each on one H100.", "single points in our DFT code, with searches for lower electronic states, by r²SCAN+rVV10 (46 atoms): 269 s on 16 vCPUs (AMD EPYC 9755).", "HSE06+rVV10 single point in our DFT code, started from r²SCAN+rVV10's, with searches for lower electronic states, 2 runs (1 to 46 atoms): 18 to 49 s each on one H200.", "r²SCAN+rVV10 relaxation of the solid metal in our DFT code (2 atoms): 29 s on 8 vCPUs (AMD EPYC)."]}